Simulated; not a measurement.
{"formula": "Sr2CoPdO6", "space_group": "P-1", "property": "magnetic ordering temperature, exchange couplings and magnons", "method": {"name": "r²SCAN+U (U = 2.3 eV on Co) fit to collinear orders' energies, with a classical Monte Carlo", "program": "The DFT code and UppASD 6.0.2", "known_error": "On oxides and fluorides with a U it was mostly too low, and came within a quarter of the measured ordering temperature for 7 of 9 in our first test but only 1 of 11 in a second, where it gave 0.1 to 2 times the measured one, and it was far too high for a ferromagnetic iodide."}, "notes": ["These values belong to the calculated collinear order, which may well not be the real one, and another order would have others.", "The couplings are from the energies of collinear orders, with the relaxed crystal held. 20 runs were made, in cells of up to 80 atoms. The k-meshes have 24 to 48 points.", "The model leaves out anisotropy, which can hold a collinear order against a small gain.", "The Curie–Weiss temperature is much rougher than an ordering temperature, and can have the wrong sign where couplings compete.", "A coupling's neighbours are the number of such pairs that an atom of its first site has, on average.", "With a U the couplings and magnons may still be too strong. Classical spins order too low, which can hide that in the temperature.", "An element's sites are numbered as they come in the structure.", "The remaining notes are on the crystal's structure and ground state.", "In our tests on oxides, the gap in r²SCAN with a U missed measured ones by 0.5 eV on average, and was about as often too wide as too narrow.", "r²SCAN+U can choose the wrong magnetic order, or give one to a crystal that really has none.", "With a U, an order of the d orbitals can distort a crystal far more than it really does."], "caution": "Some of these results are doubtful; see the notes after them.", "structure": {"cell": {"a": 5.487, "b": 5.543, "c": 9.724, "alpha": 77.01, "beta": 74.43, "gamma": 60.74}, "sites": [["Sr", "2i", 0.1356, 0.1163, 0.6204], ["Sr", "2i", 0.2642, 0.3095, 0.1443], ["Co", "1a", 0, 0, 0], ["Co", "1h", 0.5, 0.5, 0.5], ["Pd", "2i", 0.429, 0.3733, 0.7729], ["O", "2i", 0.1554, 0.5835, 0.6394], ["O", "2i", 0.2156, 0.6227, 0.923], ["O", "2i", 0.2211, 0.8669, 0.1413], ["O", "2i", 0.268, 0.1105, 0.8598], ["O", "2i", 0.367, 0.8511, 0.3999], ["O", "2i", 0.3883, 0.4021, 0.3629]], "relaxed_in": "r²SCAN+U (U = 2.3 eV on Co)", "starting_structure": "a calculated one from the Alexandria database"}, "values": {"neel_temperature_K": null, "mean_field_temperature_K": null, "curie_weiss_temperature_K": -75, "model_keeps_the_order": false, "magnon_bandwidth_meV": null, "mean_spins_with_what_they_induce_μB": {"Co1": 3.0, "Co2": 1.0}, "chief_couplings": [{"pair": "Co1–Co1", "distance_Å": 5.49, "neighbours": 2, "spins": "opposed", "J_meV": -0.88}, {"pair": "Co1–Co1", "distance_Å": 5.54, "neighbours": 2, "spins": "opposed", "J_meV": -6.34}, {"pair": "Co1–Co1", "distance_Å": 5.58, "neighbours": 2, "spins": "parallel", "J_meV": -4.16}, {"pair": "Co2–Co2", "distance_Å": 5.49, "neighbours": 2, "spins": "opposed", "J_meV": -0.29}, {"pair": "Co2–Co2", "distance_Å": 5.54, "neighbours": 2, "spins": "opposed", "J_meV": -0.39}, {"pair": "Co1–Co2", "distance_Å": 5.51, "neighbours": 2, "spins": "opposed", "J_meV": 0.64}, {"pair": "Co1–Co2", "distance_Å": 5.7, "neighbours": 2, "spins": "opposed", "J_meV": 0.1}, {"pair": "Co1–Co2", "distance_Å": 5.75, "neighbours": 2, "spins": "parallel", "J_meV": 0.25}, {"pair": "Co1–Co2", "distance_Å": 7.83, "neighbours": 2, "spins": "parallel", "J_meV": 0.08}]}, "ground_state": {"method": "r²SCAN+U", "program": "dft", "energy_above_hull_meV_per_atom": 25, "magnetic_order": "antiferromagnetic"}, "notes_on_the_results": {"notes": ["They are fitted to E = −Σ J e·e over pairs of unit vectors, so a positive J favours parallel spins. There are 11 couplings, out to 7.8 Å, which take in those of longer bonds. Of the couplings, 2 are too small to tell from none, and taken as none. The fit misses the energies by 0.09 meV per spin, where those energies span 12 meV per spin. One of the orders lies 3.8 meV per spin below the calculated order.", "All of one atom's couplings add up to: Co1 +5.28, Co2 +0.52 meV. In such a sum each counts as positive where it favours this order. In the model, parallel spins lie 6.4 meV per spin above this order, with the structure held.", "Cooled in UppASD, the model ends in a spiral or canted state, 3.8 meV per spin below this order. That gain is 72.5% of the cooled state's energy. In that state the Co1–Co2 pairs at 5.51 Å that are opposed in this order have a mean cosine of +0.65, and the Co1–Co1 pairs at 5.58 Å that are parallel in this order have a mean cosine of −1.00.", "In a classical Monte Carlo (UppASD) the cooled state orders at 28 K, against 74 K in mean field. Since that state isn't the collinear order that was calculated, neither of its temperatures is given as a value.", "With the same couplings, quantum spins that all had one S would have mean-field and Curie–Weiss temperatures (S + 1)/S times as large as these classical ones. But the model's moments differ in size, and if the real spins do too, no such factor holds.", "The remaining notes are on the crystal's structure and ground state.", "The crystal's relaxation began in space group R-3m with 20 atoms in the primitive cell, and didn't keep that symmetry."]}, "run_times": {"this_property": ["r²SCAN+U single point, 20 runs (spin-polarised): from 39 s (40 atoms, 48 k-points) to 2.0 min (80 atoms, 3×3×3 k-mesh) on 16 vCPUs (AMD EPYC), summing to 30 min.", "UppASD, classical Heisenberg Monte Carlo temperature scan with the model's ground state (4 spins and 26 couplings per cell, supercells of some thousands of spins): 63 s on 16 vCPUs (AMD EPYC).", "Together these used 8.3 vCPU-hours."]}}